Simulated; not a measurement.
{"formula": "BaSrY4O8", "space_group": "Pmc2_1", "property": "band gap", "method": {"name": "HSE06, without phonons or spin–orbit coupling, but for the values that name the coupling", "program": "dft"}, "values": {"band_gap_eV": 4.98, "gap_type": "direct", "valence_top_at": "Γ", "conduction_bottom_at": "Γ", "least_direct_gap_eV": 4.98, "band_gap_with_spin_orbit_eV": 4.98}, "structure": {"cell": {"a": 3.432, "b": 12.039, "c": 10.248}, "sites": [["Ba", "2a", 0, 0.1, 0], ["Sr", "2b", 0.5, 0.3987, 0.4934], ["Y", "2a", 0, 0.1428, 0.6709], ["Y", "2a", 0, 0.3628, 0.17], ["Y", "2b", 0.5, 0.1438, 0.3256], ["Y", "2b", 0.5, 0.3658, 0.8209], ["O", "2a", 0, 0.0337, 0.2654], ["O", "2a", 0, 0.2732, 0.3703], ["O", "2a", 0, 0.3304, 0.67], ["O", "2a", 0, 0.4233, 0.9573], ["O", "2b", 0.5, 0.0893, 0.5372], ["O", "2b", 0.5, 0.1793, 0.8165], ["O", "2b", 0.5, 0.2345, 0.129], ["O", "2b", 0.5, 0.4663, 0.2315]], "relaxed_in": "r²SCAN", "starting_structure": "a calculated one from the Materials Project"}, "ground_state": {"method": "r²SCAN", "program": "dft", "energy_above_hull_meV_per_atom": 4, "band_gap_eV": 4.0, "magnetic_order": "none"}, "notes_on_the_results": {"notes": ["Spin–orbit coupling doesn't change the gap in r²SCAN on this structure, and so is taken not to change HSE06's."], "on_the_method": {"known_error": "In our tests on crystals other than halides to which it gave 4 to 6 eV, HSE06 missed 14 measured band gaps by 0.4 eV on average, nearly always too narrow, and 28 edges of absorption by as much, either way."}}, "run_times": {"this_property": ["HSE06 single point with band energies (28 atoms, 12 k-points, bands at 5 k-points): 57 s on 16 vCPUs (AMD EPYC).", "r²SCAN+SOC single point with band energies (28 atoms, 24 k-points, with a search for the band edges over many further k-points): 3.2 min on 16 vCPUs (AMD EPYC).", "Together these used 66 vCPU-minutes.", "Of these, the runs added for a study of the band edges with spin–orbit coupling (methods run: r²SCAN+SOC) used 51 vCPU-minutes.", "A calculation may also rest on runs that weren't added for it."]}}